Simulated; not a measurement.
{"formula": "CrPSeS3", "space_group": "C2/m", "property": "effective masses", "method": {"name": "r²SCAN+rVV10 without spin–orbit coupling or phonons, as the bare bands' conductivity masses, averaged over each edge's carriers at 300 K", "program": "The DFT code and BoltzTraP2 26.3.1", "known_error": "We have no test on magnets, whose masses depend strongly on the functional."}, "notes": ["The layers lie in the ab plane.", "A carrier's mass is the harmonic mean over directions.", "The distance to the next band is the least at one k-point, among the states within 0.1 eV of the edge.", "The moments are held in their order, which a real crystal may have lost at 300 K. Another order, even of nearly the same energy, can halve or double a heavy mass.", "Values are capped at 50 mₑ. A heavier mass is only rough, and the interpolation's noise can make it far too light.", "The remaining notes are on the crystal's structure and ground state.", "Without a U, the gap in r²SCAN+rVV10 of a compound with moments on an open d shell can be several times too narrow.", "r²SCAN+rVV10 can choose the wrong magnetic order, or give one to a crystal that really has none."], "caution": "The crystal's structure or ground state is in some doubt; see the notes after the results.", "structure": {"cell": {"a": 11.005, "b": 7.405, "c": 6.162, "beta": 92.78}, "sites": [["Cr", "4g", 0, 0.2493, 0], ["P", "4i", 0.2059, 0, 0.8392], ["Se", "4i", 0.1304, 0, 0.1711], ["S", "4i", 0.394, 0, 0.8056], ["S", "8j", 0.135, 0.2298, 0.7072]], "relaxed_in": "r²SCAN+rVV10", "starting_structure": "a calculated one from the Open Quantum Materials Database"}, "values": {"electron_mass_mₑ": 1.2, "electron_masses_by_direction_mₑ": {"along b": 0.65, "along a": 1.0, "normal to the ab plane": 16}, "electron_mass_within_layers_mₑ": 0.8, "electron_density_of_states_mass_mₑ": 1.5, "effective_density_of_conduction_states_at_300_K_per_cm3": 4.5e+19, "distance_to_the_next_conduction_band_of_its_spin_eV": 0.21, "hole_mass_mₑ": 2.5, "hole_masses_by_direction_mₑ": {"along a": 1.4, "along b": 2.0, "normal to the ab plane": "over 50"}, "hole_mass_within_layers_mₑ": 1.7, "hole_density_of_states_mass_mₑ": 2.7, "effective_density_of_valence_states_at_300_K_per_cm3": 1.1e+20, "distance_to_the_next_valence_band_of_its_spin_eV": 0.1}, "ground_state": {"method": "r²SCAN+rVV10", "program": "dft", "energy_above_hull_meV_per_atom": 3, "magnetic_order": "antiferromagnetic", "kind_of_order_is_decided_in_this_method": false}, "notes_on_the_results": {"notes": ["Holes: 1.41 mₑ along a, 2.02 along b and 79 normal to the ab plane, with a harmonic mean of 2.46. Within the layers the mass runs from 1.41 mₑ along a to 2.02 along b, with a harmonic mean of 1.66. Their density-of-states mass, with all bands and valleys, is 2.73 mₑ. At the edge's own wavevector, the next band of its spin lies 0.19 eV lower. Among the states within 0.1 eV of the edge, that vertical distance falls to about 0.10 eV.", "The magnetic cell is twice as large as the crystal's primitive cell. That folds the bands, so the next band can be the same one, brought from another wavevector.", "The remaining notes are on the crystal's structure and ground state.", "The magnetic order is undecided, since the lowest states are too close to rank with confidence."]}, "run_times": {"this_property": ["r²SCAN+rVV10 single point with band energies, 5 runs (24 atoms, 98 k-points, spin-polarised): from 29 s (bands at 39 k-points) to 91 s (bands at 320 k-points) on 16 vCPUs (AMD EPYC), summing to 5.6 min.", "BoltzTraP2, band interpolation and Boltzmann transport (24 atoms, 18 bands, 495 irreducible k-points): 9 s on 4 vCPUs (AMD EPYC).", "Together these used 90 vCPU-minutes."]}}